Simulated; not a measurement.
{"formula": "C13H15CuN3O6S", "space_group": "P-1", "property": "magnetic ground state among collinear orders", "method": {"name": "r²SCAN+rVV10", "program": "dft", "known_error": "On insulators without a U in our tests, it told rightly whether a magnet has a net moment or is an antiferromagnet in 124 of 135, missed measured ordered moments by 0.4 μB on average, and gave an order to 9 of 22 that really have none. Its competing phases and elements may have used any of our builds. Put on one zero, their energies agreed within 0.13 meV per atom in nine of ten, but about one magnetic run in fifty ended in another state."}, "notes": ["The moments are spins alone, and a site's is that within a sphere whose radius is about 0.4 of its atom's shortest bond.", "A label such as N1 counts that element's sites, in the structure's order.", "r²SCAN binds monovalent Cu in oxides too weakly against divalent Cu and the metal, by about 0.1 eV for each Cu atom in our test against measurement. So it makes Cu₂O unstable against CuO and Cu, though the real one is stable.", "Without a U, the gap in r²SCAN+rVV10 of a compound with moments on an open d shell can be several times too narrow."], "caution": "Some of these results are doubtful; see the notes after them.", "structure": {"cell": {"a": 6.817, "b": 9.433, "c": 11.304, "alpha": 80.96, "beta": 80.84, "gamma": 86.3}, "sites": [["N", "2i", 0.1544, 0.2399, 0.4245], ["N", "2i", 0.1912, 0.3511, 0.1558], ["N", "2i", 0.2648, 0.6032, 0.1975], ["H", "2i", 0.0165, 0.2036, 0.4238], ["H", "2i", 0.0404, 0.2351, 0.6105], ["H", "2i", 0.0892, 0.074, 0.0278], ["H", "2i", 0.1057, 0.1445, 0.2264], ["H", "2i", 0.1694, 0.253, 0.8403], ["H", "2i", 0.253, 0.1596, 0.3997], ["H", "2i", 0.2629, 0.497, 0.8612], ["H", "2i", 0.2845, 0.7299, 0.3263], ["H", "2i", 0.333, 0.697, 0.8946], ["H", "2i", 0.3624, 0.9497, 0.1767], ["H", "2i", 0.3523, 0.5933, 0.6704], ["H", "2i", 0.3822, 0.9312, 0.9532], ["H", "2i", 0.3999, 0.2303, 0.6643], ["H", "2i", 0.4296, 0.7424, 0.6912], ["H", "2i", 0.4777, 0.1691, 0.5227], ["Cu", "2i", 0.2181, 0.4204, 0.3085], ["C", "2i", 0.1341, 0.1805, 0.0321], ["C", "2i", 0.1428, 0.2197, 0.1442], ["C", "2i", 0.1756, 0.2651, 0.5478], ["C", "2i", 0.1779, 0.2805, 0.9287], ["C", "2i", 0.1986, 0.4251, 0.5515], ["C", "2i", 0.2284, 0.417, 0.9404], ["C", "2i", 0.2333, 0.4494, 0.0557], ["C", "2i", 0.2769, 0.5916, 0.0794], ["C", "2i", 0.2955, 0.729, 0.2298], ["C", "2i", 0.3218, 0.7083, 0.9893], ["C", "2i", 0.352, 0.1787, 0.5946], ["C", "2i", 0.3387, 0.8504, 0.1452], ["C", "2i", 0.3519, 0.8392, 0.023], ["O", "2i", 0.1518, 0.0226, 0.7777], ["O", "2i", 0.2009, 0.9325, 0.5829], ["O", "2i", 0.1948, 0.4633, 0.652], ["O", "2i", 0.2204, 0.5098, 0.4511], ["O", "2i", 0.4793, 0.9299, 0.6943], ["O", "2i", 0.4469, 0.6384, 0.7087], ["S", "2i", 0.2886, 0.0019, 0.6681]], "relaxed_in": "r²SCAN+rVV10", "starting_structure": "a measured one from the Crystallography Open Database"}, "values": {"magnetic_order": "ferromagnetic", "kind_of_order_is_decided_in_this_method": false, "net_moment_μB_per_formula_unit": 1.0, "magnetisation_T": 0.033, "site_moments_μB": {"N1": 0.03, "N2": 0.05, "N3": 0.05, "Cu": 0.66, "O4": 0.06}, "list_of_orders": [{"order": "spins opposed in all of the Cu–Cu pairs at 5.22 Å, all at 6.62 Å and none at 8.87 Å", "energy_meV_per_magnetic_atom": -0.1}, {"order": "spins opposed in all of the Cu–Cu pairs at 5.22 Å, none at 6.62 Å and all at 8.87 Å", "energy_meV_per_magnetic_atom": -0.1}, {"order": "spins opposed in all of the Cu–Cu pairs at 5.22 Å, none at 6.62 Å and none at 8.87 Å", "energy_meV_per_magnetic_atom": 0.0}, {"order": "spins opposed in all of the Cu–Cu pairs at 5.22 Å, all at 6.62 Å and all at 8.87 Å", "energy_meV_per_magnetic_atom": 0.0}, {"order": "parallel spins", "energy_meV_per_magnetic_atom": 0}]}, "ground_state": {"method": "r²SCAN+rVV10", "program": "dft", "energy_above_hull_meV_per_atom": 196}, "notes_on_the_results": {"notes": ["By their coarse meshes of k-points, the list's energies can be several meV off.", "The lowest orders that were compared lie within 1 meV per magnetic atom of each other, so in this method the crystal would order only below about 10 K, if at all, unless other pairs of spins couple more strongly.", "Its volume ends 5% smaller than in the measured structure from which it began. The calculation leaves out thermal and zero-point expansion.", "The magnetic order is undecided, since the lowest states are too close to rank with confidence. One of them has opposed spins and no net moment, and the values are for another.", "This is the lowest state found from 17 collinear starts. The list's distances and energies, per Cu, are from rougher runs with fewer k-points, on the structure relaxed from parallel spins. The differences below zero are too small for those runs to tell, and the lowest had no final run. The list leaves out further states, from 0.0 up."]}}